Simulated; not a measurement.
{"formula": "FeNi5Pd2", "space_group": "I4/mmm", "property": "magnetic moments under pressure", "method": {"name": "r²SCAN, from cells of slightly less and more volume with the shape and atoms relaxed, at 0 K", "program": "dft", "known_error": "In our tests of r²SCAN on three strongly magnetic metals, the net moment's fall with pressure was within 12% of the measured one in two of them, but three times too small in YFe₂, and in 29 crystals whose d ln m/d ln V was 1 or more, another meta-GGA found no magnetic order in half, and typically differed by a factor of two in the rest."}, "notes": ["The remaining notes are on the crystal's structure and ground state.", "r²SCAN puts the magnetic metals Cr, Fe and Co too low in energy beside many of their compounds, so one that has been made can seem unstable, most of all where that element is among its competing phases.", "r²SCAN can give a metal moments that are too large, or that the real one lacks, and can choose the wrong order."], "values": {"log_moment_slope_with_log_volume": 0.56, "hydrostatic_bulk_modulus_GPa": 203}, "structure": {"cell": {"a": 3.669, "c": 14.107}, "sites": [["Fe", "2a", 0, 0, 0], ["Ni", "2b", 0, 0, 0.5], ["Ni", "8g", 0, 0.5, 0.1159], ["Pd", "4e", 0, 0, 0.2524]], "relaxed_in": "r²SCAN", "starting_structure": "a calculated one from the Alexandria database"}, "ground_state": {"method": "r²SCAN", "program": "dft", "energy_above_hull_meV_per_atom": 44, "magnetic_order": "ferromagnetic"}, "notes_on_the_results": {"notes": ["With 2% less and more volume (steps of 0.02 in ln V), and the shape and atoms relaxed, in the same magnetic order, the pressure changes by +4.26 and −3.85 GPa, which is a bulk modulus of 203 GPa. Each 1% of volume changes a by 0.32% and c by 0.36%.", "The integral of the spin density's size, which is 1.07 μB per atom, changes by −1.13% when squeezed and by +1.11% when stretched, so d ln m/d ln V is 0.56. The net moment changes by −0.063 and +0.062 μB per formula unit."]}, "run_times": {"this_property": ["r²SCAN relaxation in a fixed cell, 7 runs (8 atoms, 1,125 k-points, spin-polarised): from 8 s (1 step) to 37 s (3 steps) on 16 vCPUs, summing to 2.0 min."]}}